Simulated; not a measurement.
{"formula": "C6H4ClN3O4", "space_group": "P2_1", "property": "relaxed structure and formation energy", "method": {"name": "r²SCAN+rVV10", "program": "dft", "known_error": "On molecular and organic crystals with hydrogen in our tests, none with a Hubbard U, it put 14 formation energies 0.1 eV per atom below their measured enthalpies, and made volumes 5% too small, on average. Its competing phases and elements may have used any of our builds. Put on one zero, their energies agreed within 0.13 meV per atom in nine of ten, but about one magnetic run in fifty ended in another state."}, "notes": ["The hull is built from a list of measured and predicted phases of these elements, in the same method. Most of those were relaxed by a learned potential and then loosely by DFT, which in a few left the potential's cell as it was.", "The formation energy leaves out zero-point energy, which matters with so much hydrogen, and in our tests those of compounds rich in N–H bonds lay 0.06 to 0.19 eV per atom below their measured enthalpies.", "The cohesive energy is relative to free atoms, and not to free molecules.", "An organic compound can lie far above the hull and still keep, since its bonds change only over high barriers.", "The groups are judged by their atoms' distances, and leave out bonds to metals.", "A label such as C1 counts that element's sites, in the structure's order.", "The formation energy is relative to graphite, H₂ molecules, O₂ molecules, N₂ molecules and Cl₂ molecules.", "Our list of phases has no other structure of this formula, so none was compared.", "In a crystal of molecules, the gap in r²SCAN+rVV10 was typically 35 to 45% narrower than by G₀W₀ in our tests."], "caution": "Some of these results are doubtful; see the notes after them.", "structure": {"cell": {"a": 8.058, "b": 3.587, "c": 13.281, "beta": 86.66}, "sites": [["C", "2a", 0.0263, -0.0463, 0.2806], ["C", "2a", 0.0575, 1, 0.1783], ["C", "2a", 0.1457, 0.0384, 0.3499], ["C", "2a", 0.2104, 0.1403, 0.1431], ["C", "2a", 0.2946, 0.185, 0.3147], ["C", "2a", 0.3352, 0.2507, 0.2096], ["H", "2a", 0.0341, 0.423, 0.8743], ["H", "2a", 0.1193, -0.0056, 0.4298], ["H", "2a", 0.4362, 0.9637, 0.7674], ["H", "2a", 0.4911, 0.9582, 0.8925], ["O", "2a", 0.1454, 0.9945, 0.9817], ["O", "2a", 0.1478, 0.1943, 0.5954], ["O", "2a", 0.2417, 0.279, 0.7437], ["O", "2a", 0.3621, 0.3379, 0.0006], ["N", "2a", 0.1314, 0.3001, 0.6834], ["N", "2a", 0.2401, 0.159, 0.0353], ["N", "2a", 0.4801, 0.4017, 0.1809], ["Cl", "2a", 0.4412, 0.3054, 0.398]], "relaxed_in": "r²SCAN+rVV10", "before_relaxation": {"source": "a measured one from the Crystallography Open Database", "space_group": "P2_1", "cell": {"a": 8.162, "b": 3.665, "c": 13.278, "beta": 91.31}, "sites": [["C", "2a", 0.032, 0, 0.2808], ["C", "2a", 0.0638, 0.9693, 0.1816], ["C", "2a", 0.1467, 0.1414, 0.3494], ["C", "2a", 0.2135, 0.0868, 0.1466], ["C", "2a", 0.2937, 0.255, 0.3147], ["C", "2a", 0.3357, 0.2396, 0.2116], ["H", "2a", 0.014, 0.3704, 0.8628], ["H", "2a", 0.1233, 0.1579, 0.4175], ["H", "2a", 0.452, 0.9309, 0.769], ["H", "2a", 0.494, 0.8459, 0.881], ["O", "2a", 0.1451, 0.855, 0.991], ["O", "2a", 0.1524, 0.4085, 0.5933], ["O", "2a", 0.22, 0.2318, 0.7436], ["O", "2a", 0.362, 0.1844, 0.0043], ["N", "2a", 0.124, 0.3744, 0.6825], ["N", "2a", 0.2409, 0.0387, 0.0408], ["N", "2a", 0.4809, 0.3617, 0.1834], ["Cl", "2a", 0.4384, 0.4276, 0.3983]]}}, "values": {"formation_energy_eV_per_atom": -0.156, "energy_above_hull_meV_per_atom": 546, "cohesive_energy_eV_per_atom": 4.75, "band_gap_eV": 2.2, "gap_is_direct": false, "least_direct_gap_eV": 2.27, "density_g_per_cm3": 1.89, "volume_Å3_per_atom": 10.64, "magnetic_order": "none", "covalent_groups_of_non_metals_per_formula_unit": {"C6H4ClN3O4": 1}, "dimensions_of_bonding": 0, "is_polar": true, "nearest_neighbours_Å": {"H–N": 1.01, "C–H": 1.08, "O–N": 1.22, "C–N": 1.32, "C–C": 1.37, "C–Cl": 1.72}, "neighbours": {"C1, C4 and C6": "2 C at 1.38 to 1.44 Å and 1 N at 1.32 to 1.44 Å", "C2 and C3": "1 H at 1.08 Å and 2 C at 1.37 to 1.40 Å (C–C–C 119°)", "C5": "2 C at 1.37 and 1.44 Å (123° apart) and 1 Cl at 1.72 Å", "H1 and H2": "1 C at 1.08 Å", "H3 and H4": "1 N at 1.01 Å, facing 1 O at 1.95 to 1.97 Å (N–H···O 123 to 143°)", "O1, O2, O3 and O4": "1 N at 1.22 to 1.24 Å", "N1 and N2": "2 O at 1.22 to 1.24 Å (123 to 124° apart) and 1 C at 1.44 Å", "N3": "2 H at 1.01 Å (119° apart) and 1 C at 1.32 Å", "Cl": "1 C at 1.72 Å"}, "lowest_mixture_of_other_formulas": [{"formula": "CO2", "space_group": "Pa-3", "share_of_atoms": 0.333, "formation_energy_eV_per_atom": -1.384, "structure_is_from": "the Materials Project"}, {"formula": "NH4Cl", "space_group": "P-43m", "share_of_atoms": 0.333, "formation_energy_eV_per_atom": -0.706, "structure_is_from": "the Materials Project"}, {"formula": "C", "share_of_atoms": 0.222}, {"formula": "N2", "space_group": "P4_2/mnm", "share_of_atoms": 0.111, "formation_energy_eV_per_atom": -0.047, "structure_is_from": "the Materials Project"}], "energy_above_that_mixture_meV_per_atom": 546}, "measured": ["Measured at 100 K: a = 8.162 Å, b = 3.665 Å, c = 13.278 Å and β = 91.31° (Chemical Communications, 2005; COD 7100428). The relaxed volume is 3.5% smaller. In the measured cell, the relaxed fractional coordinates put the farthest atom 0.79 Å from its measured place.", "Measured: volume 11.03 Å³/atom (100 K, diffraction)."], "notes_on_the_results": {"notes": ["DFT reaches this structure both by itself and after a learned potential has taken the relaxation's first steps. No distortion of lower symmetry was looked for, except any that an order of spins or orbitals brings, so the crystal may be unstable against one.", "The crystal's relaxation moved far from the starting structure.", "The strongest bonds, judged by their lengths, form separate C₆H₄O₄N₃Cl groups, and the shortest contact between those is H–O at 1.97 Å. Between atoms other than H it is O–N at 2.85 Å.", "No moments survive from a start with parallel spins.", "The band gap is indirect, from a point near k = (0.5, 0.3, −0.04) to a point near k = (0, 0.36, 0.08). The least direct gap lies at a point near k = (0.48, 0.33, 0.01). Here k is in the reciprocal axes of the conventional cell."]}, "run_times": {"relaxation_and_ground_state": ["The learned potential PET-MAD, first guess at the structure, which DFT may not use (36 atoms): 22 s on 4 vCPUs (Intel Xeon).", "r²SCAN+rVV10 single point, 2 runs (36 atoms, spin-polarised): 18 s (30 k-points) and 23 s (24 k-points) on 4 vCPUs (AMD EPYC 9R45).", "r²SCAN+rVV10 relaxation, 4 runs (36 atoms): from 22 s (30 k-points, 2 steps) to 66 s (16 k-points, 10 steps) on 4 vCPUs (Intel Xeon), summing to 2.9 min.", "r²SCAN+rVV10 relaxation (36 atoms, 120 k-points, 2 steps): 20 s on 16 vCPUs (AMD EPYC).", "r²SCAN+rVV10 single point with band energies, 3 runs (36 atoms, 30 k-points): from 35 s (bands at 67 k-points) to 63 s (bands at 30 k-points) on 4 vCPUs (Intel Xeon), summing to 2.4 min.", "Together these used 31 vCPU-minutes."]}}